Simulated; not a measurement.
{"formula": "TmLuS2Br2", "space_group": "Pmm2", "property": "effective masses", "method": {"name": "r²SCAN+rVV10 without spin–orbit coupling or phonons, as the bare bands' conductivity masses, averaged over each edge's carriers at 300 K", "program": "Our DFT code and BoltzTraP2 26.3.1", "known_error": "We have no test with 4f electrons in the core, and in our tests against HSE06 with spin–orbit coupling, r²SCAN's mean masses were 8% off for the electrons of 12 semiconductors and 13% off for the holes of nine, which were mostly too light."}, "notes": ["The layers lie in the ab plane.", "A carrier's mass is the harmonic mean over directions.", "The distance to the next band is the least at one k-point, among the states within 0.1 eV of the edge.", "Real 4f levels, which are left out, can lie within the gap, and then take the place of a band edge.", "The remaining notes are on the crystal's structure and ground state.", "Tm is calculated as trivalent, with its 4f electrons held in the core, so their moment and levels are left out. Its PAW file is pslibrary's, regenerated with an added f projector that was set by agreement with VASP.", "Tm's empty 4f level may really lie below the conduction band, and narrow the gap.", "The gap in r²SCAN+rVV10 is usually too narrow, unless a real 4f level lies inside it."], "values": {"electron_mass_mₑ": 0.69, "electron_masses_by_direction_mₑ": {"along a": 0.39, "along c": 0.93, "along b": 1.4}, "electron_mass_within_layers_mₑ": 0.61, "electron_density_of_states_mass_mₑ": 0.8, "effective_density_of_conduction_states_at_300_K_per_cm3": 1.8e+19, "conduction_bottom_at": "Γ", "distance_to_the_next_conduction_band_eV": 0.55, "hole_mass_mₑ": 0.71, "hole_masses_by_direction_mₑ": {"along b": 0.37, "along a": 0.76, "along c": 5.3}, "hole_mass_within_layers_mₑ": 0.5, "hole_density_of_states_mass_mₑ": 1.2, "effective_density_of_valence_states_at_300_K_per_cm3": 3.3e+19, "valence_top_at": "Γ", "distance_to_the_next_valence_band_eV": 0.01}, "structure": {"cell": {"a": 3.947, "b": 5.272, "c": 7.994}, "sites": [["Tm", "1a", 0, 0, 0], ["Lu", "1d", 0.5, 0.5, 0.273], ["S", "1b", 0, 0.5, 0.0464], ["S", "1c", 0.5, 0, 0.2291], ["Br", "1b", 0, 0.5, 0.5122], ["Br", "1c", 0.5, 0, 0.7592]], "relaxed_in": "r²SCAN+rVV10", "starting_structure": "a calculated one from the Open Quantum Materials Database"}, "ground_state": {"method": "r²SCAN+rVV10", "program": "our DFT code", "energy_above_hull_meV_per_atom": 0, "magnetic_order_without_4f_moments": "none"}, "run_times": {"this_property": ["Our DFT code, r²SCAN+rVV10 single point with band energies (6 atoms, 48 k-points, bands at 69 k-points): 18 s on 4 vCPUs (Intel Xeon).", "Our DFT code, r²SCAN+rVV10 single point with band energies, 5 runs (6 atoms, 48 k-points): from 11 s (bands at 320 k-points) to 15 s (bands at 253 k-points) on 16 vCPUs (Intel Xeon), summing to 64 s.", "BoltzTraP2, band interpolation and Boltzmann transport (6 atoms, 5 bands, 823 irreducible k-points): 29 s on 4 vCPUs (AMD EPYC).", "Together these used 20 vCPU-minutes."]}}